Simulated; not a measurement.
{"formula": "HfZrS6", "space_group": "Pm", "property": "relaxed structure and formation energy", "method": {"name": "r²SCAN+rVV10", "program": "dft", "known_error": "On layered crystals in our tests, it missed measured formation enthalpies by 0.08 eV per atom and volumes by 1.9% on average. Its competing phases and elements may have used one too. Put on one zero, their energies agreed within 0.13 meV per atom in nine of ten, but about one magnetic run in fifty ended in another state."}, "notes": ["A learned potential took the relaxation's first steps, and DFT finished it. No distortion of lower symmetry was looked for, except any that an order of spins or orbitals brings, so the crystal may be unstable against one.", "The values with spin–orbit coupling rest on a further run, with no atom moved. All the others leave it out.", "The hull is built from a list of measured and predicted phases of these elements, in the same method. Most of those were relaxed by a learned potential and then loosely by DFT, which in a few left the potential's cell as it was.", "In our tests the cohesive energies of 22 transition metals missed by 0.4 eV per atom on average, and a compound carries its elements' errors in proportion.", "A label such as S1 counts that element's sites, in the structure's order.", "The formation energy is relative to hcp Hf, ω-Zr (lower in r²SCAN+rVV10 than its usual form) and orthorhombic S₈.", "Our list of phases has no other structure of this formula, so none was compared.", "The gap in r²SCAN+rVV10 is typically 20 to 30% too narrow, by our tests."], "values": {"formation_energy_eV_per_atom": -1.416, "energy_above_hull_meV_per_atom": 0, "cohesive_energy_eV_per_atom": 5.31, "band_gap_eV": 1.41, "gap_is_direct": false, "least_direct_gap_eV": 1.49, "density_g_per_cm3": 4.64, "volume_Å3_per_atom": 20.68, "magnetic_order": "none", "formation_energy_with_spin_orbit_eV_per_atom": -1.414, "band_gap_with_spin_orbit_eV": 1.4, "least_direct_gap_with_spin_orbit_eV": 1.48, "dimensions_of_bonding": 2, "is_polar": true, "nearest_neighbours_Å": {"S–S": 2.07, "Hf–S": 2.58, "Zr–S": 2.61}, "neighbours": {"Hf": "8 S (2 at 2.58, 4 at 2.60 and 2 at 2.71 Å)", "Zr": "8 S (6 at 2.61 and 2 at 2.72 Å)", "S1 and S3": "1 S at 2.07 Å and 2 Zr at 2.61 Å", "S2": "2 Zr at 2.61 Å and 2 Hf at 2.71 Å", "S4 and S5": "1 S at 2.08 Å and 2 Hf at 2.60 Å", "S6": "2 Hf at 2.58 Å and 2 Zr at 2.72 Å"}, "shortest_distances_of_other_pairs_Å": {"Hf–Hf": 3.62, "Zr–Zr": 3.62}, "lowest_mixture_of_other_formulas": [{"formula": "HfS3", "space_group": "P2_1/m", "share_of_atoms": 0.5, "formation_energy_eV_per_atom": -1.393, "structure_is_from": "the Materials Project"}, {"formula": "ZrS3", "space_group": "P2_1/m", "share_of_atoms": 0.5, "formation_energy_eV_per_atom": -1.439, "structure_is_from": "the Materials Project"}], "energy_above_that_mixture_meV_per_atom": 0}, "structure": {"cell": {"a": 5.125, "b": 3.616, "c": 9.001, "beta": 97.41}, "sites": [["Hf", "1a", 0, 0, 0], ["Zr", "1b", 0.4303, 0.5, 0.6905], ["S", "1a", 0.1865, 0, 0.516], ["S", "1a", 0.478, 0, 0.9007], ["S", "1a", 0.5898, 0, 0.5132], ["S", "1b", 0.2441, 0.5, 0.1722], ["S", "1b", 0.839, 0.5, 0.175], ["S", "1b", 0.9532, 0.5, 0.7931]], "relaxed_in": "r²SCAN+rVV10", "before_relaxation": {"source": "a calculated one from the Materials Project", "space_group": "Pm", "cell": {"a": 5.156, "b": 3.626, "c": 9.204, "beta": 96.82}, "sites": [["Hf", "1a", 0, 0, 0], ["Zr", "1b", 0.4365, 0.5, 0.6985], ["S", "1a", 0.2004, 0, 0.526], ["S", "1a", 0.4796, 0, 0.9034], ["S", "1a", 0.5999, 0, 0.5264], ["S", "1b", 0.2364, 0.5, 0.1692], ["S", "1b", 0.8354, 0.5, 0.1692], ["S", "1b", 0.9577, 0.5, 0.7988]]}}, "notes_on_the_results": {"notes": ["Through its 8 S, Hf shares faces with 2 Hf, edges with 4 Zr, and corners with 2 Hf. Through its 8 S, Zr shares faces with 2 Zr, edges with 4 Hf, and corners with 2 Zr.", "The strongest bonds, judged by their lengths, form layers, and the shortest contact between those is S–S at 3.63 Å.", "No moments survive from a start with parallel spins.", "The band gap is indirect, from a point near k = (0.23, 0, −0.02) to the zone-boundary point k = (0, 0, 0.5). The least direct gap lies at the zone-boundary point k = (0, 0, 0.5). Here k is in the reciprocal axes of the conventional cell."]}, "run_times": {"relaxation_and_ground_state": ["r²SCAN+rVV10 single point, 2 runs (8 atoms): 8 s (40 k-points) and 14 s (60 k-points, spin-polarised) on 4 vCPUs.", "r²SCAN+rVV10 relaxation, 2 runs (8 atoms): 12 s (60 k-points, 8 steps) and 27 s (252 k-points, 3 steps) on 4 vCPUs.", "r²SCAN+rVV10 single point with band energies (8 atoms, 60 k-points, bands at 125 k-points): 9 s on 16 vCPUs (AMD EPYC).", "r²SCAN+rVV10 single point with band energies, 2 runs (8 atoms, 60 k-points): 8 s (bands at 11 k-points) and 12 s (bands at 27 k-points) on 4 vCPUs (AMD EPYC).", "r²SCAN+rVV10+SOC single point with band energies (8 atoms, 40 k-points, bands at 13 k-points): 9 s on 16 vCPUs (AMD EPYC).", "Together these used 10 vCPU-minutes."]}}